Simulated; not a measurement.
{"formula": "Cu3Si", "space_group": "Cmmm", "property": "electron–phonon coupling and superconductivity", "method": {"name": "Harmonic phonons and their coupling to the electrons by linear response in r²SCAN, without spin–orbit coupling, and then the isotropic Eliashberg equations, with an assumed μ* of 0.13, the conventional value (arXiv:cond-mat/9604124), which we take at the phonons' root mean square energy", "program": "dft", "known_error": "In our tests on 39 superconductors it gave 0.3 to 5.5 times the measured transition temperature, and typically 1.3 times, on 20 its λ was typically 1.5 times the value inferred from experiment, and a few metals that hardly superconduct, or don't, got transitions of up to 12 K."}, "notes": ["The mesh of phonons stands for a supercell 13 Å wide. The electrons' smearing of 0.4 eV, with which the phonons were calculated, can hide a weak charge-density wave. For the sums over the Fermi surface, the phonons and their coupling were interpolated onto a much denser mesh.", "The anisotropic transition temperature is from equations that let the gap vary over the Fermi surface, and follow the density of states away from the Fermi level.", "A transition temperature of zero means that none was found down to 0.1 K."], "caution": "Some of these results are doubtful; see the notes after them.", "values": {"electron_phonon_coupling_lambda": 0.35, "lambda_by_the_element_that_moves": {"Cu": 0.24, "Si": 0.11}, "three_lowest_branches_share_of_lambda_percent": 42, "most_strongly_coupled_share_of_the_zone_that_gives_half_of_lambda_percent": 40, "superconducting_temperature_K": 0.0, "superconducting_temperature_at_other_mu_star_K": {"0.10": 0.32, "0.16": 0}, "superconducting_temperature_anisotropic_K": 0.18, "sommerfeld_coefficient_with_phonon_enhancement_mJ_per_K2_per_mol_of_formula_units": 3.5, "states_of_both_spins_at_fermi_level_per_eV_per_atom": 0.27, "plasma_energy_eV": 7.9, "root_mean_square_fermi_speed_1e6_m_per_s": 1.01, "coupling_weighted_logarithmic_mean_phonon_energy_meV": 17, "coupling_weighted_root_mean_square_phonon_energy_meV": 23, "lambda_times_mean_square_phonon_energy_meV2": 180, "phonon_energy_below_which_half_of_lambda_lies_meV": 19, "highest_phonon_energy_meV": 39}, "structure": {"cell": {"a": 5.036, "b": 7.008, "c": 2.648}, "sites": [["Cu", "2a", 0, 0, 0], ["Cu", "4f", 0.25, 0.25, 0.5], ["Si", "2b", 0.5, 0, 0]], "relaxed_in": "r²SCAN", "starting_structure": "a calculated one from the Alexandria database"}, "ground_state": {"method": "r²SCAN", "program": "dft", "energy_above_hull_meV_per_atom": 92, "magnetic_order": "none"}, "notes_on_the_results": {"notes": ["With an eighth of the points on the mesh for the Fermi surface, λ comes out within 1%. The full mesh's density of states is within 3% of the converged one. The phonons' own mesh wasn't refined. The phonons were calculated directly at none of the wavevectors that would double the primitive cell, so an instability there could be missed.", "The remaining notes are on the crystal's structure and ground state.", "Another structure of this formula, one built by analogy in space group Pmmn, lies 80 meV per atom below the crystal."]}, "run_times": {"this_property": ["r²SCAN single point (4 atoms, 224 k-points): 4 s on 4 vCPUs (Intel Xeon).", "r²SCAN relaxation (4 atoms, 768 k-points, 7 steps): 15 s on 4 vCPUs (Intel Xeon).", "r²SCAN relaxation (4 atoms, 4,394 k-points, 7 steps): 17 s on 16 vCPUs (Intel Xeon).", "r²SCAN DFPT electron–phonon coupling with its ground state, Boltzmann resistivity and Eliashberg equations (4 atoms, 1,215 k-points, 45-point q-mesh, 23,040-point fine k- and q-mesh): 9.0 min on 60 vCPUs (Intel Xeon).", "Together these used 9.1 vCPU-hours."]}}